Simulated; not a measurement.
{"formula": "SnW2O8", "space_group": "P2/c", "property": "dielectric response", "method": {"name": "r²SCAN perturbation theory, at 0 K", "program": "dft", "known_error": "In our tests against measurements, in r²SCAN, electronic permittivities under 5, in transition metals' compounds, were typically 10% off (4 crystals), and static ones under 20 were 4% off (85, mostly measured at room temperature)."}, "notes": ["The indices and the reflectance, at normal incidence, hold well below the gap and above the vibrations, and the polarisability is by Clausius and Mossotti's relation. A single permittivity is a mean over directions, and the single index and the reflectance follow from the mean electronic permittivity. The principal indices are listed lowest first, and the birefringence is their spread.", "Tensors have x along a and y in the plane of a and b, and a Born tensor is that of the atom at its site's listed position, with a row for each direction of the field. An element's sites are numbered in the structure's order.", "The listed frequencies are harmonic, at Γ and transverse, with each degenerate set given once. Stability away from Γ wasn't calculated.", "The values leave out spin–orbit coupling.", "The remaining notes are on the crystal's structure and ground state.", "In a wide-gap oxide of Ti, V, Nb, Ta, Mo or W, the gap in r²SCAN is typically 0 to 15% below the measured edge of absorption, by our tests."], "caution": "Some of these results are doubtful; see the notes after them.", "structure": {"cell": {"a": 4.945, "b": 5.819, "c": 10.592, "beta": 117.32}, "sites": [["Sn", "2e", 0, 0.1704, 0.25], ["W", "4g", 0.2228, 0.3216, 0.9844], ["O", "4g", 0.1675, 0.3926, 0.6118], ["O", "4g", 0.2199, 0.157, 0.129], ["O", "4g", 0.2574, 0.0999, 0.8769], ["O", "4g", 0.3194, 0.3963, 0.3948]], "relaxed_in": "r²SCAN", "starting_structure": "a calculated one from the Alexandria database"}, "values": {"static_permittivity": 13.1, "electronic_permittivity": 4.35, "ionic_permittivity": 8.79, "refractive_index": 2.09, "principal_refractive_indices": [2.022, 2.094, 2.139], "birefringence": 0.117, "reflectance_below_the_gap": 0.124, "electronic_polarisability_Å3_per_formula_unit": 17.1, "static_permittivity_tensor": [[13.4, 0, -1.6], [0, 14.5, 0], [-1.6, 0, 11.4]], "electronic_permittivity_tensor": [[4.47, 0, -0.2], [0, 4.39, 0], [-0.2, 0, 4.19]], "born_charges_e": [{"site": "Sn", "mean": 5.27, "tensor": [[4.01, 0, -0.61], [0, 5.53, 0], [-0.45, 0, 6.26]]}, {"site": "W", "mean": 5.69, "tensor": [[6.49, -0.17, -0.5], [-0.81, 5.82, 0], [-0.46, -0.56, 4.74]]}, {"site": "O1", "mean": -1.66, "tensor": [[-2.42, -1.04, -0.31], [-1.0, -1.51, -0.05], [-0.31, -0.13, -1.06]]}, {"site": "O2", "mean": -2.06, "tensor": [[-1.94, -0.51, 1.29], [-0.77, -1.57, 0.94], [1.14, 0.91, -2.66]]}, {"site": "O3", "mean": -2.17, "tensor": [[-1.2, 0.79, 0.61], [0.63, -3.27, -1.62], [0.4, -1.39, -2.05]]}, {"site": "O4", "mean": -2.42, "tensor": [[-2.93, 0.7, -0.79], [0.51, -2.24, -0.61], [-0.55, -0.82, -2.1]]}], "infrared_active_frequencies_cm-1": [80, 87, 131, 160, 178, 184, 233, 239, 280, 292, 301, 314, 320, 344, 355, 372, 391, 419, 456, 461, 480, 530, 539, 560, 770, 787, 801, 900, 931, 951], "permittivity_that_each_adds": [0.73, 0.32, 0.06, 0.4, 0.59, 0.8, 0.72, 0.56, 0.22, 0.35, 0.17, 0.94, 0.18, 0.01, 0.29, 0.02, 0.09, 0.02, 0.0, 0.33, 0.28, 0.08, 0.31, 0.37, 0.32, 0.3, 0.27, 0.0, 0.04, 0.03], "other_optical_frequencies_cm-1": [99, 105, 133, 138, 148, 166, 177, 193, 214, 232, 238, 279, 285, 311, 317, 363, 384, 395, 410, 440, 440, 486, 489, 543, 544, 639, 641, 758, 781, 841, 851, 916, 941], "highest_polar_longitudinal_frequency_cm-1": 977}, "ground_state": {"method": "r²SCAN", "program": "dft", "energy_above_hull_meV_per_atom": 67, "magnetic_order": "none"}, "notes_on_the_results": {"notes": ["The k-mesh may be coarse for the vibrations. It wasn't refined further, since a small error in their forces would change the static permittivity by under 4%.", "Of the 8.79 that the ions add to the mean permittivity, 0.94 comes from the vibration at 314 cm⁻¹ (kinetic energy 84% O and 13% Sn), 0.80 from that at 184 cm⁻¹ (43% Sn, 36% O and 22% W) and 0.73 from that at 80 cm⁻¹ (82% W and 16% O). The polar vibrations' mean frequency, weighted by what each adds and taken over inverse squares, is 180 cm⁻¹.", "The lowest optical vibration's kinetic energy is 82% W and 16% O, and the highest one's 94% O.", "The structure's symmetry forbids piezoelectricity."]}, "run_times": {"this_property": ["r²SCAN DFPT Γ-point phonons, permittivity and Born charges with their ground state (22 atoms, 36 k-points, further k-points of its own for the field's response): 74 s on 16 vCPUs (Intel Xeon)."]}}